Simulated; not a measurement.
{"material": "amorphous Co₅₉Ta₂₀Fe₁₅B₆", "nominal_atomic_percent": {"B": 6.0, "Co": 59.0, "Fe": 15.0, "Ta": 20.0}, "how_its_cells_were_made": "The learned potential PET-OMat-S 1.0 cooled 4 melts of about 100 atoms (starting temperature 3900 to 4300 K) at 110 to 120 K/ps, with its pressure corrected to DFT's, to 45% of their starting temperature, and then to 300 K in a few ps. VASP, in r²SCAN at one k-point, with collinear spin from a ferromagnetic start, then relaxed each glass's atoms and volume at 0 K. So fast a quench leaves more disorder than a real glass has, and the composition may really crystallise or unmix.", "cell": "Number 1 of 4. One cell's values scatter about the glass's.", "atoms_in_the_cell": {"B": 6, "Co": 58, "Fe": 15, "Ta": 20}, "structure": {"method": "A learned potential's quench, relaxed in r²SCAN by VASP.", "cubic_cell_side_angstrom": 10.631, "positions_angstrom": {"B": [[7.97, 1.25, 1.31], [1.13, 5.71, 7.64], [8.9, 9.01, 7.14], [5.92, 8.84, 1.56], [7.21, 8.89, 7.65], [5.56, 0.71, 3.35]], "Co": [[2.93, 1.7, 8.9], [6.58, 6.26, 4.22], [3.2, 8.49, 4.05], [6.46, 2.44, 2.64], [2.76, 4.8, 2.17], [8.95, 4.72, 4.09], [7.57, 7.81, 5.95], [5.96, 9.97, 8.84], [2.68, 5.97, 4.23], [4.74, 7.22, 5.16], [6.58, 1.01, 5.13], [6.22, 0.19, 1.54], [2.11, 3.96, 8.45], [4.02, 7.58, 9.84], [10.29, 1.05, 3.81], [6.63, 2.99, 6.71], [4.54, 9.56, 0.21], [3.36, 5.91, 8.02], [6.59, 2.89, 9.03], [2.8, 3.38, 4.28], [6.5, 8.3, 10.33], [5.98, 9.67, 6.27], [8.27, 4.78, 9.28], [9.05, 7.08, 10.36], [2.29, 7.23, 1.98], [0.16, 6.02, 5.4], [2.07, 4.65, 6.13], [3.12, 2.6, 6.63], [7.98, 0.54, 3.23], [10.59, 7.82, 1.62], [0.41, 5.7, 2.99], [2.48, 0.85, 0.71], [0.28, 9.05, 7.91], [0.97, 5.67, 0.73], [0.8, 2.2, 9.97], [2.24, 0.22, 7.04], [9.22, 2.64, 0.11], [2.82, 3.3, 0.09], [4.79, 4.56, 3.41], [3.37, 5.56, 10.6], [1.26, 9.92, 5.13], [3.81, 9.25, 6.34], [3.58, 9.71, 8.67], [6.88, 4.85, 2.35], [7.66, 7.01, 8.42], [7.13, 3.24, 0.58], [4.94, 4.12, 1.01], [10.12, 8.37, 5.7], [8.5, 9.19, 9.16], [1.83, 1.25, 3.12], [10.54, 8.97, 10.28], [9.89, 9.45, 3.41], [4.93, 2.56, 4.86], [0.97, 7.73, 3.98], [6.1, 5.08, 8.05], [9.82, 0.49, 9.18], [7.74, 0.46, 7.38], [7.23, 7.2, 1.82]], "Fe": [[10.35, 4.23, 6.75], [1.46, 10.56, 9.32], [8.42, 10.02, 5.23], [0.45, 3.75, 4.23], [8.89, 2.79, 2.61], [6.87, 3.79, 4.48], [3.99, 9.99, 2.36], [0.81, 2.18, 7.65], [9.89, 6.87, 7.66], [7.56, 0.75, 9.94], [2.25, 9.06, 0.48], [1.51, 9.67, 2.69], [1.25, 1.8, 5.39], [10.17, 0.29, 6.69], [4.4, 3.67, 8.81]], "Ta": [[8.9, 2.59, 8.19], [0.87, 3.16, 1.72], [4.75, 6.88, 2.17], [0.03, 4.64, 9.51], [6.22, 9.07, 3.83], [3.67, 0.45, 4.76], [8.89, 2.31, 5.38], [5.01, 1.19, 7.39], [7.92, 5.3, 6.43], [9.12, 5.17, 1.35], [5.3, 7.47, 7.68], [1.5, 7.18, 9.41], [4.72, 4.82, 6.03], [8.87, 7.2, 3.76], [4.9, 1.39, 10.37], [2.03, 7.53, 6.43], [3.96, 2.21, 2.35], [8.32, 9.29, 1.35], [6.34, 5.82, 10.41], [10.34, 0.57, 1.16]]}}, "density": {"method": "The volume that VASP's r²SCAN gave after the learned potential's quench.", "known_error": "Against 31 measured amorphous metals it was 3% high on average, and its root-mean-square error in a change was 9%.", "g_per_cm3": 11.0}}